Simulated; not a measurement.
{"formula": "Eu2Ni2Br", "space_group": "P-6m2", "property": "relaxed structure and formation energy", "method": {"name": "r²SCAN", "program": "dft", "known_error": "On compounds other than oxides and halides in our tests, it missed measured formation enthalpies by 0.06 eV per atom and volumes by 1.6% on average. Its competing phases and elements may have used any of our builds. Put on one zero, their energies agreed within 0.13 meV per atom in nine of ten, but about one magnetic run in fifty ended in another state."}, "notes": ["A learned potential took the relaxation's first steps, and DFT finished it. No distortion of lower symmetry was looked for, except any that an order of spins or orbitals brings, so the crystal may be unstable against one.", "The hull is built from a list of measured and predicted phases of these elements, in the same method. Most of those were relaxed by a learned potential and then loosely by DFT, which in a few left the potential's cell as it was.", "In our tests the cohesive energies of 22 transition metals missed by 0.4 eV per atom on average, and a compound carries its elements' errors in proportion.", "The states at the Fermi level are averaged over about 0.1 eV.", "A label such as Ni1 counts that element's sites, in the structure's order.", "Our list of phases has no other structure of this formula, so none was compared.", "r²SCAN can make the volume of a compound of divalent Eu 5% too small.", "r²SCAN can give a metal moments that are too large, or that the real one lacks, and can choose the wrong order."], "caution": "Some of these results are doubtful; see the notes after them.", "values": {"formation_energy_eV_per_atom": -0.846, "energy_above_hull_meV_per_atom": 0, "cohesive_energy_eV_per_atom": 3.85, "band_gap_eV": 0.0, "states_at_fermi_level_per_eV_per_atom": 0.6, "unenhanced_sommerfeld_coefficient_mJ_per_K2_per_mol_of_atoms": 1.42, "density_g_per_cm3": 7.02, "volume_Å3_per_atom": 23.72, "magnetic_order": "ferrimagnetic", "kind_of_order_is_decided_in_this_method": null, "net_moment_μB_per_formula_unit": 13.67, "dimensions_of_bonding": 3, "is_polar": false, "nearest_neighbours_Å": {"Ni–Ni": 2.33, "Eu–Ni": 3.01, "Eu–Br": 3.27}, "neighbours": {"Eu": "6 Ni at 3.01 Å and 3 Br at 3.27 Å", "Ni1": "3 Ni at 2.33 Å and 6 Eu at 3.01 Å", "Ni2": "3 Ni at 2.33 Å and 6 Eu at 3.01 Å", "Br": "6 Eu at 3.27 Å [BrEu₆ trigonal prism]"}, "shortest_distances_of_other_pairs_Å": {"Eu–Eu": 3.8}, "lowest_mixture_of_other_formulas": [{"formula": "EuNi", "space_group": "P6_3/mmc", "share_of_atoms": 0.4, "formation_energy_eV_per_atom": -0.145, "structure_is_from": "OQMD"}, {"formula": "EuBr2", "space_group": "P4/n", "share_of_atoms": 0.3, "formation_energy_eV_per_atom": -2.324, "structure_is_from": "the Materials Project"}, {"formula": "EuNi2", "space_group": "Fd-3m", "share_of_atoms": 0.3, "formation_energy_eV_per_atom": -0.15, "structure_is_by_analogy": true}], "energy_above_that_mixture_meV_per_atom": -46}, "structure": {"cell": {"a": 4.04, "c": 8.39}, "sites": [["Eu", "2g", 0, 0, 0.2267], ["Ni", "1c", "1/3", "2/3", 0], ["Ni", "1e", "2/3", "1/3", 0], ["Br", "1d", "1/3", "2/3", 0.5]], "relaxed_in": "r²SCAN", "before_relaxation": {"source": "a calculated one, made by putting other elements into a structure from the Materials Project or the Crystallography Open Database and relaxing it with the learned potential PET-OMat", "space_group": "P-6m2", "cell": {"a": 4.066, "c": 8.481}, "sites": [["Eu", "2g", 0, 0, 0.226], ["Ni", "1c", "1/3", "2/3", 0], ["Ni", "1e", "2/3", "1/3", 0], ["Br", "1d", "1/3", "2/3", 0.5]]}}, "notes_on_the_results": {"notes": ["Through its 3 Br, Eu shares a face with 1 Eu, and corners with 12 Eu (Eu–Br–Eu 76 to 138°). That count leaves out Ni.", "The formation energy is relative to distorted bcc Eu (antiferromagnetic in r²SCAN), ferromagnetic fcc Ni and solid Br₂.", "The relaxed crystal is itself among the listed phases, one built by analogy with a form of La₂Ni₂I.", "It has no gap, as the valence and conduction bands overlap, by at least 0.66 eV. r²SCAN puts europium's filled 4f states too high, which often closes a gap, and then makes its magnetic order unreliable. In that functional the crystal's electrons nearly fill whole bands, so the real one may well be a semiconductor.", "The search for the ground state also went on from the structure and moments of another calculation of this crystal, which had ended lower than its usual starts, and whose times aren't counted here.", "An antiferromagnet with a longer period may be lower."]}, "run_times": {"relaxation_and_ground_state": ["r²SCAN single point, 10 runs (spin-polarised): from 5 s (5 atoms, 108 k-points) to 19 s (10 atoms, 432 k-points) on 4 vCPUs (AMD EPYC), summing to 2.0 min.", "r²SCAN single point, 5 runs (10 atoms, spin-polarised): from 9 s (250 k-points, light settings) to 22 s (432 k-points) on 16 vCPUs (AMD EPYC), summing to 64 s.", "r²SCAN relaxation (5 atoms, 405 k-points, spin-polarised, 5 steps): 14 s on 4 vCPUs (AMD EPYC).", "r²SCAN relaxation, 2 runs (spin-polarised): 8 s (5 atoms, 864 k-points, 4 steps) and 18 s (10 atoms, 168 k-points, 5 steps) on 16 vCPUs (AMD EPYC).", "r²SCAN single point, 3 runs (5 atoms, 864 k-points, spin-polarised): 30 to 46 s each on 4 vCPUs (Intel Xeon), summing to 1.9 min.", "r²SCAN relaxation, 3 runs (5 atoms, spin-polarised): from 26 s to 47 s (both of those: 405 k-points, 5 steps) on 4 vCPUs (Intel Xeon), summing to 2.0 min.", "r²SCAN single point with band energies (5 atoms, 864 k-points, bands at 158 k-points, spin-polarised): 77 s on 4 vCPUs (Intel Xeon).", "Together these used 54 vCPU-minutes."]}}